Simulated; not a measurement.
{"formula": "Sc2Co2AgZn5", "space_group": "P4/mbm", "property": "Bader charges", "method": {"name": "r²SCAN, with Bader's analysis of the density", "program": "our DFT code", "known_error": "In our tests on over 100 crystals, our DFT code's and VASP's mean charges of an element differed by 0.01 e in the median, and by about 0.3 e at most, in perchlorates, where our DFT code's match a calculation with all the electrons."}, "notes": ["A Bader charge is not an oxidation state: in a salt it's usually smaller, and in an alloy it also counts how the atoms share the space.", "Our own script averages the atoms' charges, and gives any maximum of the density on a bond between two like atoms of a non-metal or metalloid to those atoms.", "Electrons between the atoms, as in an electride, count as an atom's unless the density has a maximum there.", "The remaining notes are on the crystal's structure and ground state.", "r²SCAN puts the magnetic metals Cr, Fe and Co too low in energy beside many of their compounds, so one that has been made can seem unstable, most of all where that element is among its competing phases.", "r²SCAN can give a metal moments that are too large, or that the real one lacks, and can choose the wrong order."], "values": {"mean_charges_e": {"Sc": 1.5, "Co": -0.73, "Ag": -0.41, "Zn": -0.23}, "mean_basin_volumes_Å3": {"Sc": 11.2, "Co": 15.3, "Ag": 19.9, "Zn": 15.8}}, "structure": {"cell": {"a": 8.633, "c": 4.078}, "sites": [["Sc", "4g", 0.1735, 0.6735, 0], ["Co", "4g", 0.3824, 0.8824, 0], ["Ag", "2a", 0, 0, 0], ["Zn", "2c", 0, 0.5, 0.5], ["Zn", "8j", 0.0694, 0.2102, 0.5]], "relaxed_in": "r²SCAN", "starting_structure": "a calculated one from the Alexandria database"}, "ground_state": {"method": "r²SCAN", "program": "our DFT code", "energy_above_hull_meV_per_atom": 94, "magnetic_order": "antiferromagnetic"}, "run_times": {"this_property": ["Our DFT code, r²SCAN single point with Bader charges (40 atoms, 150 k-points, spin-polarised): 64 s on 16 vCPUs (AMD EPYC)."]}}